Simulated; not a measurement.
{"formula": "Cu2MgSnTe4", "space_group": "I-4", "property": "electronic permittivity and Born charges", "method": {"name": "HSE06 perturbation theory, with the ions held, on the structure from r²SCAN+rVV10", "program": "dft", "known_error": "In our tests of HSE06 on 19 crystals without moments, the electronic permittivity was typically 2% from the measured one, and at worst 35% too low."}, "notes": ["The structure's stability wasn't tested in HSE06.", "The remaining notes are on the crystal's structure and ground state.", "The ground state's two gaps alone don't show whether spin–orbit coupling has inverted the bands.", "r²SCAN+rVV10 puts Cu's and Ag's filled d levels too high, so such a compound's gap is typically 0.6 to 1.1 eV too narrow, and can close.", "With spin–orbit coupling a gap in r²SCAN+rVV10 is usually too narrow, unless the bands are inverted, so it needn't be nearer the real one than the gap without."], "caution": "Some of these results are doubtful; see the notes after them.", "structure": {"cell": {"a": 6.178, "c": 12.358}, "sites": [["Cu", "2a", 0, 0, 0], ["Cu", "2c", 0, 0.5, 0.25], ["Mg", "2b", 0, 0, 0.5], ["Sn", "2d", 0, 0.5, 0.75], ["Te", "8g", 0.2196, 0.2509, 0.1233]], "relaxed_in": "r²SCAN+rVV10", "starting_structure": "a calculated one from the Open Quantum Materials Database"}, "values": {"electronic_permittivity": null, "refractive_index": null, "principal_refractive_indices": null, "birefringence": null, "reflectance_below_the_gap": null, "electronic_polarisability_Å3_per_formula_unit": null, "electronic_permittivity_tensor": null, "born_charges_e": null}, "ground_state": {"method": "r²SCAN+rVV10", "program": "dft", "energy_above_hull_meV_per_atom": 30, "magnetic_order": "none"}, "notes_on_the_results": {"notes": ["The numbers that follow are only as calculated, and are too unsure to count as results. The response to a field didn't converge with the k-points of our usual mesh, and no finer one was run.", "Electronic permittivity ε∞, with the ions held: 8.65 in the plane of a and b and 8.39 along c, with a mean of 8.57. Well below the gap and above the vibrations, the mean gives a refractive index of 2.927, and the birefringence is 0.045, with the lower index for a field along c.", "Born charges in e, as means over directions: Cu1 +0.82, Cu2 +0.90, Mg +1.91 (principal values +1.80, +1.80 and +2.13), Sn +2.63, Te −1.56 (principal values −1.97, −1.61 and −1.11).", "Where the gap without exact exchange is narrow or closed, as it is here, HSE06's electronic permittivity can be far off.", "Spin–orbit coupling more than halves the gap in r²SCAN+rVV10, so these values, which leave it out, may be far off."]}, "run_times": {"this_property": ["HSE06 single point (8 atoms, 32 k-points): 21 s on 16 vCPUs (AMD EPYC).", "HSE06 DFPT permittivity and Born charges with their ground state (8 atoms, 32 k-points): 12 min on 16 vCPUs (AMD EPYC).", "Together these used 3.4 vCPU-hours."]}}